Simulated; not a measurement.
{"material": "amorphous Sn₅₈In₃₁Ge₁₁ oxide", "family": "amorphous oxide semiconductors", "design": {"base": "Sn", "second": "In", "second_percent": 31, "third": "Ge", "third_percent": 11, "fourth": null, "fourth_percent": 0}, "nominal_atomic_percent": {"Ge": 3.87, "In": 10.9, "O": 64.85, "Sn": 20.39}, "method": "One cell of this glass, which learned potentials quenched from the melt and DFT then relaxed. One cell's values scatter about the glass's. Springs kept the hot anions from pairing. So fast a quench leaves more disorder than a real glass has, and the composition may really crystallise or unmix. VASP then calculated the cells in r²SCAN+rVV10 at one k-point, without spin. A cell counts as relaxed if no force is over 0.15 eV/Å. A learned potential proposes how the ions follow a strain or a field, and directions in which it slides are pinned. That can leave one cell's modulus a fifth too high. The moduli are Voigt's averages, an upper bound. Neighbours are counted within 1.32 times the cation's usual distance to its three nearest anions, and their means are over the cations. The mean bond length averages each kind of bond's median. The formation energy is from the elements' crystals and molecules, whose runs had their own cutoff and k-meshes, with no correction. The electrons' responses are plain r²SCAN's. The spectrum is of independent electrons on a finer mesh, with the empty bands raised by HSE06's shift. Tauc's line is fitted where α is 30,000 to 200,000 per cm, and no gap is given where it ends well below the cells' lowest transitions. The index is at 633 nm, from ε∞ in a finite field, with that spectrum's dispersion.", "check_against_measurements": {"summary": "Against measurements on dense films and bulk glasses of oxides and oxynitrides, this method's mean error, and its root-mean-square error in a change, were: density 1% low and 5% (45 cases); Young's modulus 18% low and 21% (29 cases); index 1% high and 3% (34 cases); dielectric constant κ 3% low and 37% (76 cases); Tauc gap 13% low and 23% (31 cases, and 1 with no value). Over amorphous materials of all sorts, they were 1% high and 2% for 50 bond lengths, and 1% high and 13% for 53 coordination numbers. No formation energy or thermal conductivity was compared.", "properties": {"density": {"bar": "met", "least_change_taken_as_resolved": "12%"}, "Young's modulus": {"bar": "missed, with an error in a change of 21% (23% among films), against a bar of 11% and 64% for predicting no change", "least_change_taken_as_resolved": "26%"}, "refractive index": {"bar": "missed, with an error in a change of 4.1% among films, against a bar of 3.5% and 19% for predicting no change", "least_change_taken_as_resolved": "7%"}, "dielectric constant κ": {"bar": "missed, with an error in a change of 37% (45% among films), against a bar of 15% and 90% for predicting no change", "least_change_taken_as_resolved": "57%"}, "mean bond length": {"bar": "missed, with an error in a change of 2.7% among films, against a bar of 2% and 22% for predicting no change", "least_change_taken_as_resolved": "4%"}, "mean coordination number": {"bar": "missed, with an error in a change of 13% (15% among films), against a bar of 10% and 69% for predicting no change", "least_change_taken_as_resolved": "17%"}}}, "atoms_in_the_cell": {"Ge": 4, "In": 12, "O": 66, "Sn": 20}, "density_g_per_cm3": 6.473, "youngs_modulus_gpa": 107.755, "mean_coordination": 5.694, "mean_bond_length_angstrom": 2.072, "formation_energy_ev_per_atom": -1.756, "bulk_modulus_gpa": 111.142, "shear_modulus_gpa": 40.255, "failures": [], "structure_from_the_learned_potential": {"cubic_cell_side_angstrom": 10.954, "positions_angstrom": {"Ge": [[6.955, 3.255, 0.896], [0.843, 5.721, 6.126], [3.07, 8.998, 8.074], [4.298, 1.543, 1.492]], "In": [[5.291, 8.368, 5.308], [1.117, 4.428, 3.279], [10.519, 8.894, 7.352], [7.195, 1.042, 9.298], [6.223, 3.452, 6.289], [4.146, 6.115, 7.814], [6.806, 6.825, 0.726], [9.05, 1.842, 2.794], [6.232, 10.754, 3.166], [7.186, 4.645, 9.258], [1.761, 1.096, 6.891], [8.735, 9.48, 10.598]], "O": [[0.34, 5.773, 1.738], [8.057, 8.401, 1.23], [6.08, 6.105, 2.662], [1.378, 7.952, 2.882], [1.943, 3.72, 1.292], [8.978, 0.568, 10.397], [10.629, 5.174, 7.475], [7.994, 4.656, 5.576], [4.989, 1.51, 3.227], [5.825, 6.83, 6.668], [6.713, 9.908, 9.782], [9.992, 8.988, 3.066], [5.022, 8.135, 0.904], [1.608, 9.927, 4.721], [0.461, 5.276, 10.098], [6.719, 1.421, 5.989], [0.824, 0.307, 10.482], [3.418, 1.795, 10.89], [6.151, 2.624, 10.199], [7.367, 1.596, 1.504], [9.421, 2.226, 5.089], [7.944, 3.868, 2.431], [6.341, 4.898, 0.214], [6.964, 6.745, 9.334], [10.932, 4.512, 5.073], [3.083, 3.754, 3.774], [8.474, 3.479, 10.664], [10.571, 3.14, 2.052], [5.231, 1.106, 8.46], [10.642, 8.709, 0.352], [0.448, 7.5, 6.05], [3.143, 4.675, 9.704], [10.907, 2.606, 7.657], [0.336, 10.856, 7.796], [4.373, 8.032, 8.861], [3.247, 10.511, 7.152], [1.969, 5.977, 4.711], [5.071, 3.246, 1.505], [5.221, 4.222, 8.046], [2.666, 1.318, 2.314], [6.352, 9.59, 6.895], [2.475, 2.485, 8.344], [3.203, 10.057, 9.735], [2.332, 7.479, 0.122], [0.182, 2.75, 10.28], [2.186, 5.284, 7.301], [4.793, 10.411, 4.812], [3.378, 5.9, 1.876], [1.403, 8.558, 8.624], [8.53, 7.559, 6.286], [8.957, 8.716, 8.678], [9.601, 9.911, 5.701], [5.727, 4.371, 4.487], [6.826, 8.779, 3.912], [5.121, 10.902, 1.183], [3.881, 7.934, 3.819], [4.181, 2.062, 6.07], [8.707, 0.809, 7.844], [2.326, 9.79, 1.438], [8.147, 0.23, 3.848], [8.947, 6.047, 0.622], [3.272, 7.935, 6.547], [7.947, 3.45, 7.764], [1.506, 1.714, 4.995], [8.927, 6.691, 3.523], [10.925, 0.651, 2.178]], "Sn": [[9.92, 7.383, 1.772], [3.247, 7.949, 1.923], [1.203, 1.825, 0.926], [7.522, 5.251, 3.783], [8.539, 0.627, 5.842], [8.686, 8.503, 4.533], [2.114, 5.476, 0.325], [1.451, 9.321, 10.566], [10.391, 1.144, 9.098], [9.555, 3.731, 6.45], [4.6, 4.677, 2.871], [4.245, 2.781, 9.307], [3.308, 1.817, 4.281], [10.068, 4.386, 0.503], [4.943, 9.585, 10.522], [2.094, 7.988, 4.845], [7.243, 7.966, 7.773], [1.171, 4.043, 8.631], [5.112, 0.314, 6.606], [0.819, 9.992, 2.916]]}}, "structure_relaxed_by_dft": {"cubic_cell_side_angstrom": 10.936, "positions_angstrom": {"Ge": [[6.938, 3.246, 0.893], [0.833, 5.715, 6.11], [3.066, 8.981, 8.064], [4.295, 1.535, 1.494]], "In": [[5.293, 8.33, 5.302], [1.116, 4.425, 3.275], [10.513, 8.877, 7.351], [7.183, 1.049, 9.277], [6.201, 3.445, 6.281], [4.13, 6.096, 7.817], [6.801, 6.822, 0.719], [9.038, 1.835, 2.788], [6.218, 10.718, 3.154], [7.157, 4.636, 9.241], [1.751, 1.095, 6.861], [8.723, 9.472, 10.589]], "O": [[0.35, 5.778, 1.736], [8.043, 8.402, 1.248], [6.072, 6.113, 2.664], [1.382, 7.948, 2.879], [1.943, 3.719, 1.279], [8.964, 0.58, 10.386], [10.596, 5.172, 7.465], [7.976, 4.661, 5.573], [4.984, 1.5, 3.232], [5.812, 6.795, 6.672], [6.712, 9.889, 9.758], [9.992, 8.981, 3.073], [5.018, 8.124, 0.901], [1.622, 9.925, 4.728], [0.459, 5.274, 10.078], [6.695, 1.414, 5.98], [0.82, 0.309, 10.467], [3.4, 1.788, 10.872], [6.131, 2.619, 10.183], [7.357, 1.587, 1.503], [9.392, 2.22, 5.076], [7.936, 3.865, 2.421], [6.32, 4.898, 0.217], [6.96, 6.739, 9.329], [10.896, 4.51, 5.053], [3.08, 3.753, 3.763], [8.457, 3.477, 10.638], [10.549, 3.147, 2.05], [5.21, 1.09, 8.448], [10.626, 8.694, 0.353], [0.432, 7.494, 6.022], [3.152, 4.68, 9.687], [10.883, 2.601, 7.632], [0.349, 10.83, 7.796], [4.382, 8.017, 8.855], [3.236, 10.492, 7.134], [1.972, 5.962, 4.698], [5.059, 3.241, 1.503], [5.207, 4.207, 8.035], [2.657, 1.312, 2.313], [6.346, 9.571, 6.884], [2.457, 2.48, 8.333], [3.197, 10.043, 9.712], [2.332, 7.477, 0.118], [0.177, 2.751, 10.256], [2.181, 5.268, 7.283], [4.784, 10.367, 4.797], [3.374, 5.895, 1.869], [1.398, 8.525, 8.612], [8.506, 7.532, 6.274], [8.95, 8.696, 8.672], [9.597, 9.892, 5.698], [5.718, 4.346, 4.475], [6.826, 8.752, 3.912], [5.118, 10.879, 1.172], [3.885, 7.899, 3.816], [4.153, 2.052, 6.066], [8.695, 0.797, 7.828], [2.338, 9.787, 1.437], [8.127, 0.222, 3.838], [8.931, 6.046, 0.626], [3.265, 7.91, 6.544], [7.927, 3.432, 7.753], [1.48, 1.729, 4.965], [8.933, 6.672, 3.521], [10.907, 0.662, 2.174]], "Sn": [[9.912, 7.378, 1.778], [3.25, 7.943, 1.921], [1.213, 1.829, 0.913], [7.512, 5.244, 3.775], [8.514, 0.616, 5.828], [8.687, 8.484, 4.532], [2.114, 5.478, 0.32], [1.448, 9.31, 10.548], [10.375, 1.143, 9.079], [9.531, 3.725, 6.436], [4.598, 4.677, 2.861], [4.227, 2.765, 9.288], [3.295, 1.823, 4.269], [10.047, 4.387, 0.5], [4.94, 9.569, 10.495], [2.097, 7.974, 4.839], [7.232, 7.953, 7.767], [1.16, 4.041, 8.61], [5.096, 0.301, 6.587], [0.832, 9.994, 2.919]]}}, "run_times": ["melt and quench on the learned potential PET-MAD-S 1.6 (with VASP's single points, to correct its pressure), 6 runs (97 to 102 atoms): 2,730 to 7,169 s each on 16 vCPUs (AMD EPYC, Intel Xeon).", "r²SCAN+rVV10 relaxation in VASP, 6 runs (97 to 102 atoms): 607 to 2,954 s each on 16 vCPUs (AMD EPYC, Intel Xeon).", "r²SCAN response to a field in VASP, 4 runs (97 to 102 atoms): 1,280 to 2,737 s each on 16 vCPUs (AMD EPYC, Intel Xeon).", "r²SCAN+rVV10 force constants in VASP, 4 runs (97 to 102 atoms): 1,296 to 1,827 s each on 16 vCPUs (AMD EPYC, Intel Xeon).", "r²SCAN+rVV10 elastic constants in VASP, 6 runs (97 to 102 atoms): 2,047 to 2,962 s each on 16 vCPUs (AMD EPYC, Intel Xeon).", "HSE06 levels in VASP, 4 runs (97 to 102 atoms): 336 to 925 s each on 16 vCPUs (AMD EPYC).", "r²SCAN optical spectrum in VASP, 4 runs (97 to 102 atoms): 1,294 to 2,057 s each on 16 vCPUs (AMD EPYC)."]}